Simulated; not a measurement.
{"formula": "La3MoO7", "space_group": "Cmcm", "property": "dielectric response", "method": {"name": "r²SCAN+U (U = 2.7 eV on Mo) finite displacements for the vibrations and the Born charges, by forces and Berry phases, and HSE06 perturbation theory for the electronic permittivity, at 0 K, in its magnetic order", "program": "dft", "known_error": "In our tests of this method on magnetic insulators in which HSE06 gave a value, most of them with a U, the electronic permittivity was typically 5% from the measured one (12 crystals, whose mean errors reached 10%), and the static one typically 7% (15, many measured at room temperature, whose mean errors reached 21%), but no tested crystal had a moment on a 4d or 5d metal."}, "notes": ["Perturbation theory here doesn't take r²SCAN with spin, so the electronic permittivity is HSE06's, on the same structure.", "The indices and the reflectance, at normal incidence, hold well below the gap and above the vibrations, and the polarisability is by Clausius and Mossotti's relation. A single permittivity is a mean over directions, and the single index and the reflectance follow from the mean electronic permittivity. The principal indices are listed lowest first, and the birefringence is their spread.", "Tensors have x along a and y in the plane of a and b, and a Born tensor is that of the atom at its site's listed position, with a row for each direction of the field. An element's sites are numbered in the structure's order.", "The listed frequencies are harmonic, at Γ and transverse, with each degenerate set given once, and a negative one is imaginary. Stability away from Γ wasn't calculated.", "The remaining notes are on the crystal's structure and ground state.", "The gap in r²SCAN+U may be too narrow, but a U on Mo or W can also open a gap in a crystal that is really a metal.", "r²SCAN+U can choose the wrong magnetic order, or give one to a crystal that really has none.", "A U can give moments to a compound with one d electron that really has none, as it does the metal SrVO₃, and VO₂, whose ions really pair."], "caution": "Some of these results are doubtful; see the notes after them.", "structure": {"cell": {"a": 7.719, "b": 10.992, "c": 7.814}, "sites": [["La", "4a", 0, 0, 0], ["La", "8g", 0.2332, 0.2674, 0.25], ["Mo", "4b", 0, 0.5, 0], ["O", "4c", 0, 0.133, 0.25], ["O", "4c", 0, 0.4411, 0.25], ["O", "4c", 0, 0.871, 0.25], ["O", "16h", 0.189, 0.3812, 0.527]], "relaxed_in": "r²SCAN+U (U = 2.7 eV on Mo)", "starting_structure": "a calculated one from the Alexandria database"}, "values": {"static_permittivity": null, "electronic_permittivity": 4.61, "ionic_permittivity": null, "refractive_index": 2.15, "principal_refractive_indices": [2.136, 2.151, 2.153], "birefringence": 0.017, "reflectance_below_the_gap": 0.133, "electronic_polarisability_Å3_per_formula_unit": 21.6, "static_permittivity_tensor": null, "electronic_permittivity_tensor": [[4.63, 0, 0], [0, 4.64, 0], [0, 0, 4.56]], "born_charges_e": [{"site": "La1", "mean": 4.15, "tensor": [[4.18, 0, 0], [0, 3.54, 0.02], [0, -0.02, 4.74]]}, {"site": "La2", "mean": 4.33, "tensor": [[4.17, -0.15, 0], [0.25, 4.9, 0], [0, 0, 3.91]]}, {"site": "Mo", "mean": 7.1, "tensor": [[7.58, 0, 0], [0, 7.03, -0.47], [0, -1.37, 6.68]]}, {"site": "O1", "mean": -2.87, "tensor": [[-2.98, 0, 0], [0, -3.04, 0], [0, 0, -2.6]]}, {"site": "O2", "mean": -2.81, "tensor": [[-1.63, 0, 0], [0, -1.79, 0], [0, 0, -5.03]]}, {"site": "O3", "mean": -2.81, "tensor": [[-3.18, 0, 0], [0, -2.59, 0], [0, 0, -2.67]]}, {"site": "O4", "mean": -2.85, "tensor": [[-3.08, 1.35, -0.23], [1.33, -3.23, 0.21], [-0.32, 0.3, -2.24]]}], "infrared_active_frequencies_cm-1": [36, 75, 89, 103, 111, 129, 145, 152, 160, 191, 192, 210, 221, 246, 259, 260, 264, 280, 289, 313, 347, 358, 374, 395, 421, 424, 438, 518, 528, 540], "permittivity_that_each_adds": null, "other_optical_frequencies_cm-1": [-221, -44, 30, 83, 107, 122, 143, 148, 164, 180, 185, 224, 231, 245, 292, 292, 305, 309, 331, 339, 355, 365, 368, 374, 384, 435, 455, 473, 511, 536, 574, 698, 731], "highest_polar_longitudinal_frequency_cm-1": 679}, "ground_state": {"method": "r²SCAN+U", "program": "dft", "energy_above_hull_meV_per_atom": 19, "magnetic_order": "antiferromagnetic"}, "notes_on_the_results": {"notes": ["The static permittivity is too unsure to count as a result. A vibration at Γ is imaginary, at 221i cm⁻¹, so in r²SCAN+U the crystal would distort, unless zero-point motion or heat holds it. The ions' response holds only at a minimum. Moving the atoms along the vibration at 221i cm⁻¹ would lower the space group to C2/c. As calculated, the static permittivity would be 88.0 along a, 52.2 along b and 37.4 along c, with a mean of 59.2.", "The lowest optical vibration's kinetic energy is 73% O and 27% La, and the highest one's 100% O.", "By site, the lowest vibration's kinetic energy is 73% O4 and 27% La2.", "Where the gap without exact exchange is narrow or closed, as it is here, HSE06's electronic permittivity can be far off.", "The structure's symmetry forbids piezoelectricity.", "For comparison, the crystal was relaxed again and calculated wholly in PBEsol, with a U of 4.38 eV on Mo. Its volume there is 2.3% smaller. Its gap on the k-mesh is then 1.13 eV. That gives a mean electronic permittivity of 5.40 and no firm static one, with the lowest vibration at 200i cm⁻¹. That relaxation, and any run in PBEsol with phonons or Berry phases, count in this record's times, but not in its values.", "The remaining notes are on the crystal's structure and ground state.", "The crystal lies 19 meV per atom above another structure of this formula, one from the Materials Project in space group P2_12_12_1."]}, "run_times": {"this_property": ["r²SCAN+U finite-difference Γ-point phonons with their ground state (44 atoms, 36 k-points, spin-polarised): 73 min on 16 vCPUs (AMD EPYC).", "r²SCAN+U single point with Berry-phase polarisation, 24 runs (44 atoms, 100 k-points, spin-polarised): 5.9 to 13 min each on 32 vCPUs (AMD EPYC), summing to 3.9 h.", "HSE06 single point (44 atoms, 18 k-points, spin-polarised): 29 min on 16 vCPUs (AMD EPYC).", "HSE06 DFPT permittivity and Born charges with their ground state (44 atoms, 18 k-points, spin-polarised): 7.8 h on 32 vCPUs (AMD EPYC).", "PBEsol+U single point, 3 runs (44 atoms, spin-polarised): from 14 s (3×3×3 k-mesh) to 31 s (72 k-points) on 16 vCPUs (AMD EPYC), summing to 61 s.", "PBEsol+U search for the lowest filling of the orbitals (44 atoms, 4 k-points, spin-polarised, light settings): 5.5 min on 4 vCPUs (AMD EPYC).", "PBEsol+U relaxation (44 atoms, 3×3×3 k-mesh, spin-polarised, 5 steps): 33 s on 16 vCPUs (AMD EPYC).", "PBEsol+U single point with band energies, 3 runs (44 atoms, 72 k-points, spin-polarised): from 31 s (bands at 6 k-points) to 94 s (bands at 54 k-points) on 16 vCPUs (AMD EPYC), summing to 2.8 min.", "PBEsol+U DFPT Γ-point phonons, permittivity and Born charges with their ground state (44 atoms, 36 k-points, 144-point k-mesh for the field's response in a reduced basis, spin-polarised): 79 min on 32 vCPUs (AMD EPYC).", "Together these used 445 vCPU-hours."]}}